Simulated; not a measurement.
{"formula": "MgMn2O4", "space_group": "P1", "property": "magnetic ground state among collinear orders", "method": {"name": "r²SCAN+U (U = 1.7 eV on Mn)", "program": "dft", "known_error": "On oxides and halides with a U in our tests, it told rightly whether a magnet has a net moment or is an antiferromagnet in 158 of 184, missed measured ordered moments by 0.3 μB on average, and gave an order to 10 of 11 that really have none. Its competing phases and elements may have used any of our builds. Put on one zero, their energies agreed within 0.13 meV per atom in nine of ten, but about one magnetic run in fifty ended in another state."}, "notes": ["The moments are spins alone, and a site's is that within a sphere whose radius is about 0.4 of its atom's shortest bond.", "A label such as Mn1 counts that element's sites, in the structure's order.", "In our tests on oxides, the gap in r²SCAN with a U missed measured ones by 0.5 eV on average, and was about as often too wide as too narrow."], "caution": "Some of these results are doubtful; see the notes after them.", "structure": {"cell": {"a": 5.941, "b": 5.98, "c": 8.459, "alpha": 89.93, "beta": 90.44, "gamma": 91.7}, "sites": [["Mg", "1a", 0, 0, 0], ["Mg", "1a", 0.2317, 0.0015, 0.6253], ["Mg", "1a", 0.4962, 0.495, 0.507], ["Mg", "1a", 0.7342, 0.5048, 0.1221], ["Mn", "1a", 0.2274, 0.5048, 0.1205], ["Mn", "1a", 0.4653, 0.0091, 0.244], ["Mn", "1a", 0.4804, 0.2556, 0.873], ["Mn", "1a", 0.483, 0.752, 0.8693], ["Mn", "1a", 0.7341, 0.0036, 0.6285], ["Mn", "1a", 0.9663, 0.51, 0.7432], ["Mn", "1a", 0.9807, 0.7526, 0.3732], ["Mn", "1a", 0.98, 0.2588, 0.3773], ["O", "1a", 0.1885, 0.0083, 0.3837], ["O", "1a", 0.2193, 0.4821, 0.38], ["O", "1a", 0.2547, 0.5342, 0.864], ["O", "1a", 0.2767, 0.9937, 0.8679], ["O", "1a", 0.4643, 0.2811, 0.0995], ["O", "1a", 0.4758, 0.7339, 0.0996], ["O", "1a", 0.4926, 0.7757, 0.6393], ["O", "1a", 0.5047, 0.2246, 0.6457], ["O", "1a", 0.6872, 0.5139, 0.8791], ["O", "1a", 0.7277, 0.9725, 0.8573], ["O", "1a", 0.7319, 0.0319, 0.4002], ["O", "1a", 0.7646, 0.5031, 0.367], ["O", "1a", 0.956, 0.7837, 0.6021], ["O", "1a", 0.9689, 0.2139, 0.6348], ["O", "1a", 0.9885, 0.2827, 0.1168], ["O", "1a", 0.9979, 0.7359, 0.1436]], "relaxed_in": "r²SCAN+U (U = 1.7 eV on Mn)", "starting_structure": "a calculated one from the Materials Project"}, "values": {"magnetic_order": "ferrimagnetic", "kind_of_order_is_decided_in_this_method": false, "net_moment_μB_per_formula_unit": 5.5, "magnetisation_T": 0.85, "site_moments_μB": {"Mn1": 3.37, "Mn2": 4.02, "Mn3": 3.36, "Mn4": 2.62, "Mn5": 2.62, "Mn6": -3.94, "Mn7": 3.38, "Mn8": 3.37, "O2": 0.11, "O3": 0.09, "O8": -0.03, "O9": -0.04, "O13": -0.05, "O14": 0.03, "O15": 0.04}, "list_of_orders": [{"order": "the ground state's order (spins opposed in none of the Mn4–Mn5 pairs at 2.93 Å, none of the Mn7–Mn8 pairs at 2.96 Å, none of the Mn2–Mn7 pairs at 3.41 Å, all of the Mn3–Mn6 pairs at 3.42 Å and all of the Mn4–Mn6 pairs at 3.53 Å)", "energy_meV_per_magnetic_atom": -3.8}, {"order": "spins opposed in none of the Mn4–Mn5 pairs at 2.93 Å, all of the Mn7–Mn8 pairs at 2.96 Å, none of the Mn2–Mn7 pairs at 3.41 Å, none of the Mn3–Mn6 pairs at 3.42 Å and all of the Mn4–Mn6 pairs at 3.53 Å", "energy_meV_per_magnetic_atom": -3.3}, {"order": "spins opposed in none of the Mn4–Mn5 pairs at 2.93 Å, all of the Mn7–Mn8 pairs at 2.96 Å, all of the Mn2–Mn7 pairs at 3.41 Å, none of the Mn3–Mn6 pairs at 3.42 Å and all of the Mn4–Mn6 pairs at 3.53 Å", "energy_meV_per_magnetic_atom": -2.2}, {"order": "spins opposed in all of the Mn4–Mn5 pairs at 2.93 Å, all of the Mn7–Mn8 pairs at 2.96 Å, none of the Mn2–Mn7 pairs at 3.41 Å, all of the Mn3–Mn6 pairs at 3.42 Å and all of the Mn4–Mn6 pairs at 3.53 Å", "energy_meV_per_magnetic_atom": -1.3}, {"order": "parallel spins", "energy_meV_per_magnetic_atom": 0}]}, "measured": ["Measured on MgMn2O4 (phase not stated): saturation moment per atom 0.029 μB (4.2 K, approximate)."], "ground_state": {"method": "r²SCAN+U", "program": "dft", "energy_above_hull_meV_per_atom": 20}, "notes_on_the_results": {"notes": ["By their coarse meshes of k-points, the list's energies can be several meV off.", "The crystal lies 20 meV per atom above another structure of this formula, a measured one (COD 1528844) in space group I4_1/amd.", "The magnetic order is undecided, since the lowest states are too close to rank with confidence. One of them has a net moment of 3.5 μB per formula unit, and the values are for another. Spins are parallel out to 3.04 Å, and opposed in all of the Mn3–Mn6 pairs at 3.41 Å and in all of the Mn5–Mn6 pairs at 3.43 Å.", "This is the lowest state found from 50 collinear starts. The list's distances and energies, per Mn, are from rougher runs with fewer k-points, on the structure relaxed from parallel spins. With the two compared states relaxed and with the full k-points, this state lies 5.5 meV per Mn below parallel spins. The gap depends on the order: in r²SCAN+U and on the same k-points, another state, with a net moment of 3.5 μB per formula unit, has a gap that is 0.20 eV wider. The list leaves out further states, from −1.2 up.", "The electrons with a U may settle in several states, and this is the lowest that a search found in this cell."]}}